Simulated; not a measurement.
{"material": "Fm-3m HfN(100) on Fm-3m CoSi₂(111)", "family": "joints between two conductors", "design": {"substrate": "CoSi2", "film": "HfN", "fit": 1}, "method": "One abrupt interface between two stoichiometric slabs in vacuum, at 0 K, with the film strained to the substrate. Indices are on the axes of each space group's standard setting. Each crystal was relaxed beforehand in r²SCAN+rVV10 in VASP. The learned potential PET-MAD ranked its faces and endings, and with D3 chose the arrangement, and but for magnetic metals and some other magnets set the film's thinning and inner displacements and each slab's far face, which DFT holds as they are. r²SCAN+rVV10 in our DFT code (PAW, 480 eV, dipole correction) relaxed up to 6 Å on each side of the interface, and the same atoms of each slab alone, for up to three pairs of endings. The values are those of the pair with the highest work of separation less the cost of its two cuts, which is the potential's less what the bare slabs gain in DFT.", "check_against_measurements": {"summary": "The works were compared with published values for 30 pairs. The 6 pairs of solid elements, whose values rest on estimated surface energies, were 0.27 J/m² off (root mean square), but the 24 of a metal on a carbide, nitride or boride, mostly measured as liquid drops and then raised by 28% (the median by which the solid metals' calculated surface energies exceed their liquids' measured surface tensions), were 1.3 J/m² too high on average, and their differences hardly beat predicting none (1.15 against 1.26 J/m²). The work functions of 41 faces, nearly all of elements, were 0.31 eV off, and 0.11 eV too low on average. Works between other compounds, and the distance, are unchecked. About a fifth of the library was added after this comparison: most of its magnets, ordered alloys and semimetals, every crystal of over 24 atoms, and those with Pr, Nd or a noble gas.", "properties": {"work of separation": {"bar": "missed, with an error in a change of 1.18 J/m², against a bar of 0.45 and 1.44 for predicting no change", "least_change_taken_as_resolved": "1.45 J/m²"}, "contact potential": {"bar": "missed, with an error in a change of 0.41 eV, against a bar of 0.30 and 0.82 for predicting no change", "least_change_taken_as_resolved": "0.45 eV"}}}, "warnings": ["Nothing tests how far the two crystals would react in time, or whether this interface could be grown. Other faces, endings or oxygen contents can give very different values."], "substrate": {"formula": "CoSi2", "space_group": "Fm-3m", "lattice_lengths_A": [5.308, 5.308, 5.308], "face": "(111)", "cells_in_the_ending": 1, "outer_planes_before_relaxing": "Si, Co at 0.8 Å, Si at 1.5 Å", "on_the_relaxed_bare_face": "each element's outermost atom lies at a depth of 0.0 Å for Si and 0.6 Å for Co", "bare_work_function_eV": 5.23}, "film": {"formula": "HfN", "space_group": "Fm-3m", "lattice_lengths_A": [4.514, 4.514, 4.514], "face": "(100)", "cells_in_the_ending": 1, "outer_planes_before_relaxing": "HfN, HfN at 2.3 Å", "on_the_relaxed_bare_face": "each element's outermost atom lies at a depth of 0.0 Å for N and 0.2 Å for Hf", "note": "The lattice lengths are the unstrained crystal's, and the bare levels the strained film's.", "bare_work_function_eV": 2.2}, "fit": "6 cells of HfN(100) on 5 of CoSi₂(111), with [01-1] along [1-21], in 61.0 Å² and 132 atoms; the film is strained by +1.8% and −2.0% in the plane and +0.2% along its normal", "values": {"work_of_separation_J_per_m2": 2.71, "shortest_distance_across_A": 2.11, "contact_potential_eV": -3.03}, "standard_errors": {}, "definitions": {"work_of_separation_J_per_m2": "The energy to part the interface into two relaxed slabs, with the film still strained.", "shortest_distance_across_A": "The shortest distance between an atom of the substrate and one of the film.", "contact_potential_eV": "The film's work function less the substrate's, on the bare faces that join."}, "search": ["the learned potential PET-MAD, with D3's dispersion, relaxed 32 placings, and has a work of separation of 2.41 J/m² for this one", "CoSi₂ ends, before relaxing and in one cell of its face, in Si, Co at 0.8 Å, Si at 1.5 Å", "HfN ends, before relaxing and in one cell of its face, in HfN, HfN at 2.3 Å"], "other_endings": [], "bonding": "shortest distance across 2.11 Å (N–Si, the film's atom first); contacts within 1.17 times their covalent radii and 0.7 Å of both atoms' shortest: N–Si 1.6 per nm² at 2.11 Å, Hf–Si 13.1 per nm² at 2.61–3.06 Å, Hf–Co 9.8 per nm² at 2.73–3.11 Å", "structure": {"cell_A": [[0.0, 6.501, 0.0], [-9.383, -3.25, 0.0], [0.0, 0.0, 38.4]], "symbols": "Si Co Si Si Co Si Si Co Si Si Co Si Si Co Si Si Co Si Si Co Si Si Co Si Si Co Si Si Co Si Si Co Si Si Co Si Si Co Si Si Co Si Si Co Si Si Co Si Si Co Si Si Co Si Si Co Si Si Co Si Hf N Hf N Hf N Hf N Hf N Hf N Hf N Hf N Hf N Hf N Hf N Hf N Hf N Hf N Hf N Hf N Hf N Hf N Hf N Hf N Hf N Hf N Hf N Hf N Hf N Hf N Hf N Hf N Hf N Hf N Hf N Hf N Hf N Hf N Hf N Hf N", "substrate_atoms": 60, "positions_from_the_learned_potential_A": [[-7.51, 2.17, 7.12], [-7.51, -0.0, 7.74], [-5.63, 1.08, 8.51], [-7.51, 0.0, 10.04], [-5.64, 1.08, 10.81], [-7.51, 2.17, 11.58], [-5.63, 1.08, 13.1], [-7.5, 2.16, 13.89], [-7.51, -0.0, 14.64], [-7.5, 2.16, 16.13], [-7.52, -0.03, 17.0], [-5.61, 1.13, 17.41], [-3.76, 2.17, 7.12], [-3.76, -0.0, 7.74], [-1.88, 1.08, 8.51], [-3.76, 0.0, 10.04], [-1.88, 1.08, 10.81], [-3.76, 2.17, 11.58], [-1.88, 1.08, 13.1], [-3.76, 2.16, 13.86], [-3.75, -0.01, 14.63], [-3.75, 2.16, 16.1], [-3.75, -0.06, 16.95], [-1.89, 1.13, 17.4], [-5.64, -1.08, 7.12], [-5.63, 3.25, 7.74], [-3.76, 4.33, 8.51], [-5.63, 3.25, 10.04], [-3.76, 4.33, 10.81], [-5.63, -1.08, 11.58], [-3.75, 4.34, 13.1], [-5.64, -1.08, 13.86], [-5.63, 3.26, 14.63], [-5.63, -1.09, 16.11], [-5.59, 3.28, 16.99], [-3.75, 4.37, 17.74], [-0.01, 2.17, 7.12], [-0.0, 6.5, 7.74], [-7.51, -2.17, 8.51], [-0.0, 0.0, 10.04], [-7.51, -2.17, 10.81], [-0.0, 2.17, 11.58], [-7.51, -2.17, 13.1], [-0.01, 2.16, 13.88], [-9.38, 3.25, 14.64], [-0.01, 2.16, 16.13], [-9.37, 3.21, 16.99], [-7.48, -2.18, 17.56], [-1.88, 5.42, 7.12], [-1.88, 3.25, 7.74], [-0.0, 4.33, 8.51], [-1.88, 3.25, 10.04], [-0.01, 4.33, 10.81], [-1.88, 5.42, 11.58], [-9.38, 1.08, 13.1], [-1.87, 5.42, 13.86], [-1.88, 3.26, 14.62], [-1.87, 5.41, 16.11], [-1.92, 3.28, 16.99], [-0.03, 4.32, 17.58], [-0.61, 4.66, 31.08], [-8.43, -0.21, 31.28], [-8.43, -0.21, 28.92], [-0.61, 4.66, 28.94], [-0.61, 4.66, 26.67], [-8.43, -0.21, 26.67], [-8.43, -0.21, 24.42], [-0.61, 4.66, 24.43], [-0.62, 4.66, 22.17], [-8.42, -0.21, 22.09], [-8.36, -0.23, 19.81], [-0.64, 4.65, 20.0], [-0.61, 1.41, 31.08], [-8.43, 3.04, 31.28], [-8.43, 3.04, 28.92], [-0.61, 1.41, 28.94], [-0.61, 1.41, 26.67], [-8.43, 3.04, 26.67], [-8.43, 3.04, 24.42], [-0.61, 1.41, 24.45], [-0.63, 1.41, 22.19], [-8.44, 3.04, 22.09], [-8.5, 3.02, 19.81], [-0.57, 1.44, 20.05], [-3.74, 4.66, 31.08], [-2.17, 3.04, 31.28], [-2.17, 3.04, 28.92], [-3.74, 4.66, 28.94], [-3.74, 4.66, 26.67], [-2.18, 3.04, 26.67], [-2.18, 3.04, 24.42], [-3.74, 4.66, 24.4], [-3.74, 4.65, 22.13], [-2.18, 3.04, 22.08], [-2.12, 2.96, 19.67], [-3.74, 4.61, 19.87], [-3.74, 1.41, 31.08], [-2.17, -0.21, 31.28], [-2.17, -0.21, 28.92], [-3.74, 1.41, 28.94], [-3.74, 1.41, 26.67], [-2.18, -0.21, 26.67], [-2.18, -0.21, 24.41], [-3.74, 1.41, 24.43], [-3.74, 1.41, 22.15], [-2.18, -0.22, 22.05], [-2.18, -0.19, 19.67], [-3.74, 1.45, 20.02], [-6.86, -1.84, 31.08], [-5.3, 3.04, 31.28], [-5.3, 3.04, 28.92], [-6.86, -1.84, 28.94], [-6.87, -1.84, 26.67], [-5.3, 3.04, 26.67], [-5.3, 3.04, 24.42], [-6.86, -1.84, 24.43], [-6.86, -1.84, 22.18], [-5.3, 3.04, 22.08], [-5.37, 2.96, 19.68], [-6.84, -1.85, 20.01], [-6.86, 1.41, 31.08], [-5.3, -0.21, 31.28], [-5.3, -0.21, 28.92], [-6.86, 1.41, 28.94], [-6.87, 1.41, 26.67], [-5.3, -0.21, 26.67], [-5.3, -0.21, 24.41], [-6.87, 1.41, 24.45], [-6.85, 1.41, 22.19], [-5.29, -0.22, 22.05], [-5.3, -0.19, 19.68], [-6.91, 1.44, 20.05]], "relaxed_positions_A": [[-7.51, 2.17, 7.12], [-7.51, -0.0, 7.74], [-5.63, 1.08, 8.51], [-7.51, 0.0, 10.04], [-5.64, 1.08, 10.81], [-7.51, 2.17, 11.58], [-5.63, 1.09, 13.11], [-7.5, 2.17, 13.88], [-7.51, 0.01, 14.66], [-7.49, 2.18, 16.14], [-7.53, 0.0, 17.04], [-5.61, 1.15, 17.44], [-3.76, 2.17, 7.12], [-3.76, -0.0, 7.74], [-1.88, 1.08, 8.51], [-3.76, 0.0, 10.04], [-1.88, 1.08, 10.81], [-3.76, 2.17, 11.58], [-1.88, 1.09, 13.11], [-3.75, 2.18, 13.86], [-3.75, 0.01, 14.63], [-3.75, 2.18, 16.12], [-3.75, -0.03, 16.96], [-1.89, 1.15, 17.43], [-5.64, -1.08, 7.12], [-5.63, 3.25, 7.74], [-3.76, 4.33, 8.51], [-5.63, 3.25, 10.04], [-3.76, 4.33, 10.81], [-5.63, -1.08, 11.58], [-3.75, 4.35, 13.12], [-5.64, -1.07, 13.87], [-5.62, 3.27, 14.64], [-5.63, -1.06, 16.12], [-5.6, 3.31, 16.99], [-3.75, 4.39, 17.76], [-0.01, 2.17, 7.12], [-0.0, 6.5, 7.74], [-7.51, -2.17, 8.51], [-0.0, 0.0, 10.04], [-7.51, -2.17, 10.81], [-0.0, 2.17, 11.58], [-7.51, -2.16, 13.12], [-0.01, 2.17, 13.88], [-9.38, 3.26, 14.65], [-0.01, 2.18, 16.14], [-9.36, 3.25, 17.03], [-7.47, -2.15, 17.56], [-1.88, 5.42, 7.12], [-1.88, 3.25, 7.74], [-0.0, 4.33, 8.51], [-1.88, 3.25, 10.04], [-0.01, 4.33, 10.81], [-1.88, 5.42, 11.58], [-9.38, 1.09, 13.12], [-1.87, 5.43, 13.87], [-1.88, 3.27, 14.64], [-1.87, 5.44, 16.12], [-1.9, 3.31, 16.99], [-0.03, 4.36, 17.57], [-0.61, 4.62, 31.08], [-8.42, -0.26, 31.28], [-8.43, -0.26, 28.92], [-0.61, 4.62, 28.94], [-0.61, 4.62, 26.67], [-8.43, -0.26, 26.67], [-8.43, -0.26, 24.41], [-0.61, 4.62, 24.44], [-0.61, 4.61, 22.17], [-8.42, -0.26, 22.1], [-8.37, -0.28, 19.8], [-0.61, 4.59, 20.0], [-0.61, 1.37, 31.08], [-8.42, 2.99, 31.28], [-8.43, 2.99, 28.92], [-0.61, 1.37, 28.94], [-0.61, 1.37, 26.67], [-8.43, 2.99, 26.67], [-8.43, 2.99, 24.41], [-0.61, 1.37, 24.45], [-0.63, 1.36, 22.18], [-8.44, 2.99, 22.09], [-8.49, 2.97, 19.81], [-0.56, 1.4, 20.04], [-3.73, 4.62, 31.08], [-2.17, 2.99, 31.28], [-2.17, 2.99, 28.92], [-3.74, 4.62, 28.94], [-3.74, 4.62, 26.67], [-2.17, 2.99, 26.67], [-2.18, 3.0, 24.41], [-3.74, 4.62, 24.41], [-3.74, 4.61, 22.12], [-2.18, 2.99, 22.08], [-2.13, 2.92, 19.69], [-3.74, 4.56, 19.87], [-3.73, 1.37, 31.08], [-2.17, -0.26, 31.28], [-2.17, -0.26, 28.92], [-3.74, 1.37, 28.94], [-3.74, 1.37, 26.67], [-2.17, -0.26, 26.67], [-2.18, -0.27, 24.4], [-3.74, 1.37, 24.43], [-3.74, 1.36, 22.14], [-2.18, -0.27, 22.04], [-2.18, -0.23, 19.64], [-3.74, 1.4, 20.01], [-6.86, -1.88, 31.08], [-5.3, 2.99, 31.28], [-5.3, 2.99, 28.92], [-6.86, -1.88, 28.94], [-6.87, -1.88, 26.67], [-5.3, 2.99, 26.67], [-5.3, 3.0, 24.41], [-6.86, -1.88, 24.44], [-6.86, -1.9, 22.17], [-5.3, 2.99, 22.08], [-5.36, 2.93, 19.69], [-6.86, -1.9, 20.0], [-6.86, 1.37, 31.08], [-5.3, -0.26, 31.28], [-5.3, -0.26, 28.92], [-6.86, 1.37, 28.94], [-6.87, 1.37, 26.67], [-5.3, -0.26, 26.67], [-5.29, -0.27, 24.41], [-6.87, 1.36, 24.45], [-6.84, 1.36, 22.18], [-5.29, -0.26, 22.05], [-5.3, -0.22, 19.64], [-6.91, 1.4, 20.04]], "largest_force_eV_per_A": 0.026}, "run_times": ["structure search with the learned potential PET-MAD and D3 (132 atoms): 210 s on 16 vCPUs (AMD EPYC).", "r²SCAN+rVV10 relaxation of a slab in our DFT code, 3 runs (60 to 132 atoms): 42 to 424 s each on 16 vCPUs (AMD EPYC, Intel Xeon).", "r²SCAN+rVV10 single point of a slab in our DFT code, 3 runs (60 to 132 atoms): 54 to 369 s each on 16 vCPUs (AMD EPYC)."]}